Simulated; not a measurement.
{"property": "capture of carriers at a defect's level", "host": "silicon", "formula": "Si", "space_group": "Fd-3m", "defect": "Al on a site of Si next to Te on a site of Si", "symbol": "Al_Si–Te_Si", "level": "(+1/0)", "series": ["Capture at the levels of Al_Si–Te_Si in silicon", "Capture at the (+1/0) level of Al_Si in silicon, alone and with a neighbouring defect", "Capture at the (+1/0) level of Te_Si in silicon, alone and with a neighbouring defect"], "method": "Every value is calculated by DFT, and not measured, in our plane-wave PAW DFT code. Each is under its method's name: the screened hybrid HSE06; DD-r²SCAN, which is r²SCAN with a share of 1/ε∞ = 0.089 of unscreened exact exchange; the middle-range hybrid HISS; or plain r²SCAN, whose gap is too narrow. The cell has 216 sites, on r²SCAN's lattice, with a shifted 2×2×2 k-mesh and smooth cutoffs centred on 300 eV (HSE06, DD-r²SCAN, HISS and r²SCAN). Each charge's start came from a search of many sites, shapes and spins in r²SCAN and HSE06, on an earlier build. HSE06 relaxed those starts. To find two states that a downhill path joins, one charge's structure is then given the other charge and relaxed. Each method relaxed both states at those spins, and followed each along the line through the minima, with closed shells kept unpolarised. Lower electronic states were searched for at both minima's structures, and not at the other points. The points take a looser SCF tolerance than the default, which moved a test's energy by under 0.2 meV. Where the carrier leaves its orbital on the defect, the difference of the two curves is extended as a straight line. Levels have Kumagai and Oba's correction (Phys. Rev. B 89, 195205), and count from that method's own band edges. Cross-sections follow Alkauskas, Yan and Van de Walle (Phys. Rev. B 90, 075202), on each method's anharmonic curves. All take HSE06's electron–phonon coupling with the bands within 26 meV of the edge, uncorrected for the cell's charge, and a point charge's Sommerfeld factor at HSE06's harmonic mean mass. That analysis is by our own code. There is no spin–orbit coupling, dispersion term, vibrational entropy or narrowing of the gap by vibrations.", "lab_check": {"result": "This kind missed most of the marks that were set before it was compared with measurements. Only its levels passed. The figures are HSE06's, mostly for Si, Ge and GaN, and no gate oxide or silicon nitride was checked.", "levels": "Passed in HSE06 and DD-r²SCAN, and missed in the other two. 55 of 57 were found, and missed by 0.13 eV on average (10% of the gap), and by up to 0.67. DD-r²SCAN's missed by 0.13, HISS's by 0.18 and r²SCAN's by 0.28. Differences within a host missed by 0.14 eV, which is 90% of their mean size, though those over 0.2 eV had the right sign in 93% of pairs. The only three in oxides (Ga₂O₃ and ZnO) were all about 0.4 eV too shallow (34 to 71% of their depth). HSE06's gaps of GaN and AlN are 8% too narrow, and the other hybrids' 5 to 16% too wide. Oxides' gaps may be further off.", "relaxation_energies": "Missed. 20 were too large by 0.17 eV on average (53% of the measured mean), as an offset and not a factor, and the other hybrids' were larger still. In GaN about 0.07 eV of that comes from how the measured ones are defined. Changes within a host were good to 28%, and those over 0.1 eV had the right sign in 96% of pairs. Ten phonon energies were 37% too low, largely as they leave out the ions beyond the cell.", "light": "Missed. All 16 energies were too low, by 0.45 eV on average (17%; DD-r²SCAN's missed by 12% and HISS's by 11%) and by up to 1.3 in ZnO, though changes over 0.2 eV within a host all had the right sign. Ten widths in GaN were within 11% on average, but their order was unreliable.", "cross_sections": "Missed badly. 30 of 44 got a value. The 16 that release under three times their relaxation energy were off by a median factor of 10, and by up to 10⁵. The other 14 were off by a median factor of about 6,000, and by up to 10¹⁰ or more, nearly all too low, as were all 7 at attractive centres.", "barriers": "Missed. The cross-sections' own had a value for only 11, which missed by 0.02 eV on average, or as much as their size. Of the 16 classical barriers on the curves, 8 were under 0.1 eV, and the rest were 0.12 to 2.3 eV. So a high barrier or a small cross-section here doesn't show that the real capture is slow."}, "known_error": "A random sample, of 69 levels of 25 defects, was repeated in HSE06 in a cell about twice as large, at one k-point. In gaps over 2 eV the levels moved by 0.3% of the gap on average, the relaxation energies by 1.5% of their mean and the barriers by 5% of theirs. In narrower gaps those were 1.3%, 7% and 27%, the last mostly in a few cases. Cross-sections typically moved under twofold, but at worst by over 10⁵ (in Ge). By the later, fuller set of those repeats, about one in nine distances between the minima, and one in seven Huang–Rhys factors, moved by 10% or more. Searching 26 crossings in all coordinates changed their barriers by about 20% of their mean, and lowered 5 by over 0.1 eV. In a small cell, VASP's HSE06 repeated 172 sums of the two relaxation energies to 0.3% of their mean in the wider gaps, and to 0.5% in the narrower. In one more it ended in another electronic state, and was 55% higher. A barrier that rests on an extended curve is rough. Searching 61 defects again, with three times the random moves, found a lower state at 7 of their 183 stable charges (4%).", "definitions": "Q is the mass-weighted distance along the straight line from the higher charge's minimum (x = 0) to the lower's (x = 1). A charge's relaxation energy is its energy at the other's structure above its own minimum. Its phonon energy is from the cell's curvature along Q about that minimum, and its Huang–Rhys factor counts the phonons in its relaxation. A barrier on the curves is the least classical energy at which the two states meet, with the carrier at its band's edge. Tunnelling or a crossing off the line can make a real activation energy far lower, and a repulsive centre's field adds to it. Marcus's is (released − λ)²/4λ, for the mean relaxation energy λ, where the two are within twofold. A capture is inverted if it releases more than the final charge's relaxation energy. Light's energies are vertical ones, between the level and that band's edge. They're given where they lie in the gap and both charges keep the carrier on the defect, and don't show that it glows. A width is at half height, for a Gaussian. It takes one vibration along the line for all those in the cell, and so is narrower than they would give wherever soft and stiff ones both take part. A cross-section is for direct capture by many phonons alone, into one final structure, and is the coefficient over √(3kT/m), with the density-of-states mass. It leaves out capture through excited or hydrogen-like states, other vibrations, Auger capture and light, so a real one can be far larger. The carrier is taken to be in its band, though many oxides trap holes by themselves. A host's atom between the sites, with an empty site beside it, has sometimes just swung aside by about 1 Å, with its bonds whole. A small v is a vacancy.", "notes_with_values_in_HSE06_unless_they_name_another_method": ["Some of these results are doubtful; see the notes after them."], "band_gap_eV": {"HSE06": 1.14, "DD-r²SCAN": 1.15, "HISS": 1.42, "r²SCAN": 0.77}, "level_above_valence_band_eV": {"HSE06": 1.07, "DD-r²SCAN": 1.01, "HISS": 1.35, "r²SCAN": 0.72}, "distance_between_the_minima_u½Å": {"HSE06": 0.84, "DD-r²SCAN": 0.96, "HISS": 0.78, "r²SCAN": 0.77}, "longest_move_of_an_atom_Å": {"HSE06": 0.06, "DD-r²SCAN": 0.06, "HISS": 0.05, "r²SCAN": 0.05}, "states": [{"charge": 1, "net_spin_μB": 0, "structure_in_HSE06": "One Al lies 0.30 Å from a 4-fold site of Si, with 3 Si at 2.39 Å and 1 Te at 2.69 Å. One Te lies on a 4-fold site of Si, with 3 Si at 2.59 Å and 1 Al at 2.69 Å. Those two atoms are 2.69 Å apart.", "relaxation_energy_eV": {"HSE06": 0.03, "DD-r²SCAN": 0.04, "HISS": 0.03, "r²SCAN": 0.02}, "phonon_energy_meV": {"HSE06": 19, "DD-r²SCAN": 19, "HISS": 20, "r²SCAN": 19}, "Huang_Rhys_factor": {"HSE06": 1.6, "DD-r²SCAN": 2.0, "HISS": 1.5, "r²SCAN": 1.3}}, {"charge": 0, "net_spin_μB": 1, "structure_in_HSE06": "One Al lies on a 4-fold site of Si, with 3 Si at 2.40 Å and 1 Te at 2.69 Å. One Te lies on a 4-fold site of Si, with 3 Si at 2.62 Å and 1 Al at 2.69 Å. Those two atoms are 2.69 Å apart.", "relaxation_energy_eV": {"HSE06": 0.02, "DD-r²SCAN": 0.03, "HISS": 0.02, "r²SCAN": 0.02}, "phonon_energy_meV": {"HSE06": 17, "DD-r²SCAN": 16, "HISS": 18, "r²SCAN": 17}, "Huang_Rhys_factor": {"HSE06": 1.4, "DD-r²SCAN": 1.8, "HISS": 1.3, "r²SCAN": 1.2}}], "electron_capture": {"reaction": "Al_Si–Te_Si(+1) + e⁻ → Al_Si–Te_Si(0)", "centre": "attractive", "energy_released_eV": {"HSE06": 0.07, "DD-r²SCAN": 0.14, "HISS": 0.06, "r²SCAN": 0.05}, "barrier_rests_on_an_extended_curve_in": "DD-r²SCAN and HISS", "barrier_on_the_curves_eV": {"HSE06": 0.05, "DD-r²SCAN": 0.13, "HISS": 0.03, "r²SCAN": 0.02}, "Marcus's_barrier_eV": {"HSE06": 0.02, "DD-r²SCAN": 0.08, "HISS": 0.01, "r²SCAN": 0.01}, "emitted_light_eV": {"DD-r²SCAN": 0.11}, "its_width_at_0_K_eV": {"DD-r²SCAN": 0.05}, "absorbed_light_that_frees_the_carrier_eV": {"HSE06": 0.1, "DD-r²SCAN": 0.17, "HISS": 0.1, "r²SCAN": 0.08}, "doubts_on_the_cross_section": "In HSE06 the capture releases over three times its relaxation energy, where one vibration gives far too little, and other routes usually take over. A value over 1.3e-13 cm² passes what s-wave scattering allows at 300 K, so it only shows that the capture is very fast.", "direct_multiphonon_cross_section_at_300_K_cm²": {"HSE06": 2.8e-13, "DD-r²SCAN": 4e-14, "HISS": 2.6e-13, "r²SCAN": 3.5e-13}, "its_range_among_the_hybrids_in_decades": 0.8, "in_HSE06": {"coupling_eV_per_u½Å": 0.042, "coupling_taken_at": "Al_Si–Te_Si(0)", "Sommerfeld_factor_at_300_K": 7.4, "coefficient_at_300_K_cm³_per_s": 5.8e-06, "cross_section_cm²": {"150 K": 3.5e-13, "450 K": 2.5e-13}, "its_activation_energy_near_300_K_eV": -0.01}}, "hole_capture": {"reaction": "Al_Si–Te_Si(0) + h⁺ → Al_Si–Te_Si(+1)", "centre": "neutral", "energy_released_eV": {"HSE06": 1.07, "DD-r²SCAN": 1.01, "HISS": 1.35, "r²SCAN": 0.72}, "barrier_rests_on_an_extended_curve_in": "HSE06, DD-r²SCAN, HISS and r²SCAN", "barrier_on_the_curves_eV": {"HSE06": "over 2.5", "DD-r²SCAN": "over 2.5", "HISS": "over 2.5", "r²SCAN": 1.95}, "Marcus's_barrier_eV": {"HSE06": "over 2.5", "DD-r²SCAN": "over 2.5", "HISS": "over 2.5", "r²SCAN": "over 2.5"}, "emitted_light_eV": {"HSE06": 1.04, "DD-r²SCAN": 0.97, "HISS": 1.32, "r²SCAN": 0.7}, "its_width_at_0_K_eV": {"HSE06": 0.06, "DD-r²SCAN": 0.07, "HISS": 0.06, "r²SCAN": 0.05}, "absorbed_light_that_frees_the_carrier_eV": {"HSE06": 1.09, "DD-r²SCAN": 1.04, "HISS": 1.38, "r²SCAN": 0.74}, "doubts_on_the_cross_section": "In HSE06 the capture releases over three times its relaxation energy, where one vibration gives far too little, and other routes usually take over.", "direct_multiphonon_cross_section_at_300_K_cm²": {"HSE06": "under 1e-24", "DD-r²SCAN": "under 1e-24", "HISS": "under 1e-24", "r²SCAN": "under 1e-24"}, "in_HSE06": {"coupling_eV_per_u½Å": 0.0021, "coupling_taken_at": "Al_Si–Te_Si(0)", "Sommerfeld_factor_at_300_K": 1.0}}, "agreement_between_methods": {"the_level_lies": {"in the gap's upper half": "HSE06, DD-r²SCAN, HISS and r²SCAN"}, "the_lower_barrier_on_the_curves_is": {"the electron's": "HSE06, DD-r²SCAN, HISS and r²SCAN"}, "the_electron's_capture_is": {"inverted": "HSE06, DD-r²SCAN, HISS and r²SCAN"}, "the_hole's_capture_is": {"inverted": "HSE06, DD-r²SCAN, HISS and r²SCAN"}, "range_of_λ_among_the_hybrids_as_percent_of_its_mean": 25}, "atoms_in_HSE06": {"orbital_that_takes_the_carrier": "By Löwdin's projections at x = 0.5 and one k-point, which can make like atoms differ, it has 8% on Si4 (mostly p), 8% on Si6 (mostly p), 6% on Te1 (mostly s) and 5% on Si5 (mostly p), and 30% on the half of the atoms that is furthest from the defect.", "bonds_and_near_distances_that_change_most_Å_from_+1_to_0": ["Si5–Te1 2.594 → 2.621", "Si4–Te1 2.594 → 2.620", "Si6–Te1 2.594 → 2.619", "Si9–Si4 2.353 → 2.339", "Si5–Si7 2.353 → 2.339", "Si5–Si8 2.353 → 2.339"], "columns": "atom | place at x = 0, in Å from the defect's middle | move to x = 1, in Å | moments at x = 0 and 1, in μB", "nearest_atoms": ["Al1 | -0.78 -0.78 0.78 | 0.03 0.03 -0.03 | 0.00 0.01", "Te1 | 0.78 0.78 -0.78 | 0.03 0.03 -0.03 | 0.00 0.04", "Si1 | -2.03 0.83 2.03 | 0.01 0.00 -0.01 | 0.00 0.00", "Si2 | -2.03 -2.03 -0.83 | 0.01 0.01 0.00 | 0.00 0.00", "Si3 | 0.83 -2.03 2.03 | 0.00 0.01 -0.01 | 0.00 0.00", "Si4 | 2.27 2.27 0.74 | 0.02 0.02 0.04 | 0.00 0.07", "Si5 | -0.74 2.27 -2.27 | -0.04 0.02 -0.02 | 0.00 0.07", "Si6 | 2.27 -0.74 -2.27 | 0.02 -0.04 -0.02 | 0.00 0.07", "Si7 | -2.01 0.73 -3.51 | -0.01 0.00 0.00 | 0.00 0.01", "Si8 | -2.01 3.51 -0.73 | 0.00 0.00 0.00 | 0.00 0.01", "Si9 | 3.51 0.73 2.01 | 0.00 0.00 0.01 | 0.00 0.01"]}, "curves_in_HSE06": {"columns": "x | Q in u½Å | the cell's energy in eV above its own minimum, of Al_Si–Te_Si(+1) | of Al_Si–Te_Si(0). Brackets mark a point that the curve leaves out, as one charge's electrons are changing their state there or before it, and a dash one that wasn't obtained.", "points": ["-9.20 | -7.70 | 2.585 | –", "-6.72 | -5.62 | 1.395 | (1.504)", "-4.41 | -3.69 | 0.602 | (0.719)", "-2.15 | -1.80 | 0.142 | 0.235", "0.00 | 0.00 | 0.000 | 0.023", "0.25 | 0.21 | 0.002 | 0.013", "0.50 | 0.42 | 0.008 | 0.006", "0.75 | 0.63 | 0.017 | 0.001", "1.00 | 0.84 | 0.030 | 0.000", "3.46 | 2.89 | 0.350 | 0.141", "6.05 | 5.06 | 1.034 | 0.606", "8.65 | 7.23 | 2.033 | 1.395", "11.46 | 9.59 | (3.418) | 2.585"]}, "host_crystal": {"primitive_cell_Å": ["0.0000 2.7221 -2.7221", "-2.7221 -2.7221 0.0000", "0.0000 2.7221 2.7221"], "supercell_matrix": [[-3, -6, -3], [-3, 0, 3], [-3, 0, -3]], "nearest_image_Å": 16.3, "means_over_directions_in_HSE06": {"optical_permittivity": 11.22, "static_permittivity": 11.2}, "masses_of_one_band_and_valley_in_HSE06": {"electron": {"density_of_states": 0.32, "harmonic_mean": 0.26}, "hole": {"density_of_states": 0.57, "harmonic_mean": 0.22}}}, "notes_on_the_results": {"notes_with_values_in_HSE06_unless_they_name_another_method": ["In HSE06, DD-r²SCAN, HISS and r²SCAN the carrier's orbital reaches across much of the cell, so its values may depend on the cell's size."]}, "run_times": ["HSE06 relaxation and search for lower electronic states in our DFT code, 3 runs (216 atoms): 28 to 43 s each on one H100.", "HSE06 in our DFT code: both charges' relaxations, the points of both curves, and the searches for lower electronic states (216 atoms): 288 s on one H100.", "HSE06 relaxation of the perfect supercell, and band edges in the primitive cell, in our DFT code (216 atoms): 23 s on one H200.", "HSE06 electron–phonon couplings with the band edges in our DFT code (216 atoms): 179 s on one H100.", "DD-r²SCAN in our DFT code: both charges' relaxations, the points of both curves, and the searches for lower electronic states (216 atoms): 386 s on one H100.", "DD-r²SCAN relaxation of the perfect supercell, and band edges in the primitive cell, in our DFT code (216 atoms): 19 s on one H200.", "HISS in our DFT code: both charges' relaxations, the points of both curves, and the searches for lower electronic states (216 atoms): 301 s on one H100.", "HISS relaxation of the perfect supercell, and band edges in the primitive cell, in our DFT code (216 atoms): 29 s on one H100.", "r²SCAN in our DFT code: both charges' relaxations, the points of both curves, and the searches for lower electronic states (216 atoms): 2,381 s on 32 vCPUs (AMD EPYC 9755).", "r²SCAN relaxation of the perfect supercell, and band edges in the primitive cell, in our DFT code (216 atoms): 36 s on 32 vCPUs (AMD EPYC)."]}